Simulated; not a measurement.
{"formula": "Y2In3Sn3", "space_group": "Pmmm", "property": "Mössbauer parameters", "of": {"nucleus": "119Sn"}, "method": {"name": "r²SCAN", "program": "dft", "known_error": "In our tests its isomer shifts missed 27 measured ones by 0.12 mm/s on average, and its splittings were typically a quarter off, and too large for tin(II)."}, "notes": ["The parameters are for atoms at rest. Velocities are for the γ ray of 23.87 keV. The splitting has the sign of eQVzz, for the excited level's tabulated quadrupole moment Q of −132 mb (Stone, IAEA, INDC(NDS)-0833, 2021). A site's number counts its element's sites in the structure's order.", "The isomer shift is against CaSnO₃ or SnO₂, from the density at the nucleus by a straight line that is fitted to the measured shifts of 27 sites. How well it ranks similar crystals hasn't been tested.", "Spin–orbit coupling is left out, which can move the gradients at and beside In and Sn. In our tests it moved some heavy elements' by next to nothing, and Bi's in Bi₂Se₃ by over half.", "The remaining notes are on the crystal's structure and ground state.", "r²SCAN puts grey tin, the reference for Sn, about 0.1 eV per atom too far below white tin, the metal (against the real difference in Mehl et al., arXiv:2010.07168). So a metal's formation energy can be about 0.1 eV too high for each Sn atom, as our fit to measured intermetallics also finds, with a wide scatter. That changes its energy above the hull only where elemental Sn is a competing phase."], "structure": {"cell": {"a": 4.697, "b": 4.743, "c": 9.08}, "sites": [["Y", "2q", 0, 0, 0.2531], ["In", "1e", 0, 0.5, 0], ["In", "2t", 0.5, 0.5, 0.247], ["Sn", "1b", 0.5, 0, 0], ["Sn", "1d", 0.5, 0, 0.5], ["Sn", "1g", 0, 0.5, 0.5]], "relaxed_in": "r²SCAN", "starting_structure": "a calculated one from the Materials Project"}, "values": {"sites": {"Sn1": {"isomer_shift_mm_per_s": 2.37, "quadrupole_splitting_mm_per_s": -1.47, "Vzz_1e21_V_per_m2": 17.7, "asymmetry": 0.04, "Vzz_axis": "along b"}, "Sn2": {"isomer_shift_mm_per_s": 2.41, "quadrupole_splitting_mm_per_s": -1.59, "Vzz_1e21_V_per_m2": 18.8, "asymmetry": 0.31, "Vzz_axis": "along b"}, "Sn3": {"isomer_shift_mm_per_s": 2.41, "quadrupole_splitting_mm_per_s": -1.37, "Vzz_1e21_V_per_m2": 16.2, "asymmetry": 0.31, "Vzz_axis": "along a"}}, "mean_isomer_shift_mm_per_s": 2.4}, "ground_state": {"method": "r²SCAN", "program": "dft", "energy_above_hull_meV_per_atom": 27, "magnetic_order": "none"}, "notes_on_the_results": {"notes": ["By Löwdin's projections, Sn1's valence shell holds 1.42 s and 2.59 p electrons, of which the p orbital along the axis of Vzz holds 0.71 electrons, and the two across it 0.94 each on average; Sn2's valence shell holds 1.46 s and 2.59 p electrons, of which the p orbital along the axis of Vzz holds 0.71 electrons, and the two across it 0.94 each on average; Sn3's valence shell holds 1.46 s and 2.57 p electrons, of which the p orbital along the axis of Vzz holds 0.73 electrons, and the two across it 0.92 each on average. These counts move charge from anions to cations, so they compare only between sites with like neighbours, and to about 0.03 electron. In our tests such counts followed large changes of a gradient, but not always those of about 10%. In a few test crystals an s electron was worth about +3.6 mm/s of shift, and a p electron −0.4."]}, "run_times": {"this_property": ["r²SCAN single point with electric field gradients, 2 runs (8 atoms): 10 s (900 k-points) and 18 s (2,002 k-points) on 16 vCPUs (AMD EPYC).", "r²SCAN single point (8 atoms, 448 k-points): 26 s on 4 vCPUs (AMD EPYC).", "Together these used 9.2 vCPU-minutes."]}}